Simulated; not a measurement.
{"formula": "ScHf4Ru5", "space_group": "P4/mmm", "property": "orbital make-up of the electronic states", "method": {"name": "r²SCAN, with Löwdin's projections of the states", "program": "our DFT code", "known_error": "In our tests on 61 crystals, our DFT code and VASP agreed within 0.05 eV on a centre and 1 point on a share nine times in ten, but another choice of orbitals often changes a share by 10 to 60% of itself, and typically moves a centre by 0.1 eV, or by 0.3 for an early metal's d and 0.7 for a metal's p."}, "notes": ["Our DFT code projects the states on free atoms' orbitals, made orthogonal by Löwdin's method, and our own script averages over energy, so counts and shares are approximate.", "A shell's centre is the mean energy of the middle 80% of its filled states, over all its element's atoms, and its marks are the means around their 10% and 90% points. Its count includes its share of the bonds, so a formally empty shell has one too.", "Energies are from the Fermi level, and states are counted down to −12 eV, or −17 for Sc 3d and Hf 5d. A shell may have gaps between its marks, so its centre is a mean and needn't be a level. Weight in a distant band can pull a mark far out, and the centre too.", "Densities of states are of both spins, and are converged to about 5%, except beside narrow peaks and in dips. Those at the Fermi level are averaged over about 0.1 eV, so beside a steep edge they take in its tail.", "The rest of the states lies in shells that aren't named, such as most elements' outer s, or in no orbital, as between the atoms. Most metals' empty p shells aren't projected on, so their neighbours' counts and shares take in part of that weight.", "The d shell of Sc is wide enough to take in part of the neighbours' states, so its weight in the filled states and at the Fermi level can be too high.", "These states are calculated without spin–orbit coupling, which would split Hf 5d."], "structure": {"cell": {"a": 3.225, "c": 16.135}, "sites": [["Sc", "1a", 0, 0, 0], ["Hf", "2g", 0, 0, 0.197], ["Hf", "2g", 0, 0, 0.3991], ["Ru", "1d", 0.5, 0.5, 0.5], ["Ru", "2h", 0.5, 0.5, 0.1028], ["Ru", "2h", 0.5, 0.5, 0.301]], "relaxed_in": "r²SCAN", "starting_structure": "a calculated one from the Alexandria database"}, "values": {"filled_shells": {"Sc 3d": {"electrons_per_atom": 1.8, "centre_eV": -1.97, "lower_mark_eV": -3.6, "upper_mark_eV": -0.6}, "Hf 5d": {"electrons_per_atom": 2.8, "centre_eV": -2.78, "lower_mark_eV": -4.4, "upper_mark_eV": -1.0}, "Ru 4d": {"electrons_per_atom": 7.4, "centre_eV": -2.44, "lower_mark_eV": -4.1, "upper_mark_eV": -1.1}}, "states_at_the_fermi_level_per_eV_per_atom": 0.23, "mean_states_per_eV_per_atom_in_ranges_from_the_fermi_level": {"−1.5 to 0 eV": 0.8, "−0.3 to 0 eV": 0.26, "0 to 0.3 eV": 0.2, "0 to 1.5 eV": 0.45}, "shares_at_the_fermi_level_percent": {"Ru 4d": 32, "Hf 5d": 28, "Sc 3d": 10, "the rest": 31}, "states_at_the_fermi_level_per_eV_per_atom_of_its_element": {"Sc 3d": 0.22, "Hf 5d": 0.16, "Ru 4d": 0.14}}, "ground_state": {"method": "r²SCAN", "program": "our DFT code", "energy_above_hull_meV_per_atom": 6, "magnetic_order": "none"}, "notes_on_the_results": {"notes": ["Within 1.5 eV of the Fermi level the density of states, per eV and atom and averaged over about 0.1 eV, is highest (1.73) at the lower end of that range. Within 1.5 eV of the Fermi level it is lowest (0.17) at +0.55 eV."]}, "run_times": {"this_property": ["Our DFT code, r²SCAN single point with density of states (10 atoms, 363 k-points, 1,600-point k-mesh for the density of states): 25 s on 16 vCPUs (AMD EPYC)."]}}